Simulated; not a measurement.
{"formula": "KNa2SnF8", "space_group": "P2/m", "property": "relaxed structure and formation energy", "method": {"name": "r²SCAN", "program": "dft", "known_error": "On oxides and halides in our tests, it missed measured formation enthalpies by 0.07 eV per atom and volumes by 1% on average. Its competing phases and elements may have used any of our builds. Put on one zero, their energies agreed within 0.13 meV per atom in nine of ten, but about one magnetic run in fifty ended in another state."}, "notes": ["The values with spin–orbit coupling rest on a further run, with no atom moved and the spins started along c. All the others leave it out.", "The hull is built from a list of measured and predicted phases of these elements, in the same method. Most of those were relaxed by a learned potential and then loosely by DFT, which in a few left the potential's cell as it was.", "A label such as F1 counts that element's sites, in the structure's order.", "The formation energy is relative to bcc K, bcc Na, grey Sn and F₂ molecules.", "Our list of phases has no other structure of this formula, so none was compared.", "Its gap is called direct or indirect in the zone of the magnetic cell, which is twice as large as the crystal's primitive cell and folds its bands.", "Where the moments lie on non-metals, the gap in r²SCAN can be far narrower than a hybrid functional's.", "r²SCAN can choose the wrong magnetic order, or give one to a crystal that really has none."], "structure": {"cell": {"a": 4.98, "b": 7.55, "c": 4.988, "beta": 90.88}, "sites": [["K", "1a", 0, 0, 0], ["Na", "2l", 0.5, 0.2781, 0.5], ["Sn", "1b", 0, 0.5, 0], ["F", "2m", 0.3089, 0, 0.4485], ["F", "2n", 0.2487, 0.5, 0.3125], ["F", "4o", 0.2144, 0.3079, 0.8408]], "relaxed_in": "r²SCAN", "before_relaxation": {"source": "a calculated one from the Alexandria database", "space_group": "P2/m", "cell": {"a": 5.017, "b": 7.624, "c": 5.196, "beta": 90.43}, "sites": [["K", "1a", 0, 0, 0], ["Na", "2l", 0.5, 0.2818, 0.5], ["Sn", "1b", 0, 0.5, 0], ["F", "2m", 0.3137, 0, 0.4351], ["F", "2n", 0.2545, 0.5, 0.2999], ["F", "4o", 0.2108, 0.3067, 0.8361]]}}, "values": {"formation_energy_eV_per_atom": -2.703, "energy_above_hull_meV_per_atom": 21, "cohesive_energy_eV_per_atom": 3.81, "band_gap_eV": 2.49, "gap_is_direct": false, "least_direct_gap_eV": 2.51, "density_g_per_cm3": 3.15, "volume_Å3_per_atom": 15.63, "magnetic_order": "antiferromagnetic", "kind_of_order_is_decided_in_this_method": true, "net_moment_μB_per_formula_unit": 0.0, "formation_energy_with_spin_orbit_eV_per_atom": -2.7, "band_gap_with_spin_orbit_eV": 2.49, "dimensions_of_bonding": 3, "is_polar": false, "nearest_neighbours_Å": {"F–F": 1.96, "Sn–F": 1.97, "Na–F": 2.24, "K–F": 2.68}, "neighbours": {"K": "8 F (4 at 2.68, 2 at 2.70 and 2 at 3.17 Å)", "Na": "6 F (2 at 2.24, 2 at 2.28 and 2 at 2.32 Å)", "Sn": "6 F (4 at 1.97 and 2 at 1.98 Å) [SnF₆ octahedron, angles 85 to 95°]", "F1": "1 F at 1.96 Å, 2 Na at 2.32 Å and 2 K at 2.70 and 3.17 Å", "F2": "1 Sn at 1.98 Å and 2 Na at 2.28 Å", "F3": "1 Sn at 1.97 Å, 1 Na at 2.24 Å and 1 K at 2.68 Å"}, "shortest_distances_of_other_pairs_Å": {"Na–Na": 3.35, "K–Sn": 3.78, "Na–Sn": 3.88}, "lowest_mixture_of_other_formulas": [{"formula": "Na2SnF6", "space_group": "P4_2/mnm", "share_of_atoms": 0.5, "formation_energy_eV_per_atom": -2.939, "structure_is_from": "the Materials Project"}, {"formula": "K3SnF9", "space_group": "C2/c", "share_of_atoms": 0.361, "formation_energy_eV_per_atom": -2.559, "structure_is_by_analogy": true}, {"formula": "NaF", "space_group": "Fm-3m", "share_of_atoms": 0.111, "formation_energy_eV_per_atom": -2.951, "structure_is_from": "the Materials Project"}, {"formula": "F2", "space_group": "C2/c", "share_of_atoms": 0.028, "formation_energy_eV_per_atom": -0.048, "structure_is_from": "the Materials Project"}], "energy_above_that_mixture_meV_per_atom": 21}, "notes_on_the_results": {"notes": ["DFT reaches this structure both by itself and after a learned potential has taken the relaxation's first steps. No distortion of lower symmetry was looked for, except any that an order of spins or orbitals brings, so the crystal may be unstable against one.", "Through its 6 F, Na shares edges with 2 Na, and corners with 4 Sn. Through its 6 F, Sn shares corners with 8 Na. That count leaves out K."]}, "run_times": {"relaxation_and_ground_state": ["The learned potential PET-MAD, first guess at the structure, which DFT may not use (12 atoms): 12 s on 4 vCPUs (AMD EPYC).", "r²SCAN single point, 19 runs: from 8 s (12 atoms, 36 k-points, light settings) to 37 s (24 atoms, 18 k-points, spin-polarised, light settings) on 4 vCPUs (Intel Xeon), summing to 6.5 min.", "r²SCAN single point, 2 runs (spin-polarised): 11 s (12 atoms, 224 k-points) and 23 s (24 atoms, 112 k-points) on 16 vCPUs (Intel Xeon).", "r²SCAN relaxation, 3 runs (12 atoms, spin-polarised): from 10 s (60 k-points, 2 steps) to 14 s (36 k-points, 6 steps) on 16 vCPUs (Intel Xeon), summing to 36 s.", "r²SCAN single point (12 atoms, 36 k-points, spin-polarised, light settings): 52 s on 4 vCPUs (Intel Xeon).", "r²SCAN single point with band energies, 3 runs (24 atoms, spin-polarised): from 15 s (16 k-points, bands at 13 k-points) to 43 s (112 k-points, bands at 51 k-points) on 16 vCPUs (Intel Xeon), summing to 94 s.", "r²SCAN+SOC single point with band energies (24 atoms, 16 k-points, bands at 13 k-points): 31 s on 16 vCPUs (Intel Xeon).", "Together these used 82 vCPU-minutes."]}}